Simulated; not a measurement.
{"formula": "KCN", "space_group": "Cc", "property": "electric field gradients and quadrupole couplings", "method": {"name": "r²SCAN", "program": "dft", "known_error": "In our tests on 74 crystals, 83 quadrupole couplings of various elements lay typically 10% from the measured ones, and within 25% four times in five, though small ones can be far off."}, "notes": ["The gradients are for atoms at rest. Vzz is the tensor's principal value of largest size. A coupling is the size of eQVzz/h, for the isotope's tabulated quadrupole moment Q (Stone, IAEA, INDC(NDS)-0833, 2021).", "The remaining notes are on the crystal's structure and ground state.", "The gap in r²SCAN is typically 20 to 30% too narrow, by our tests."], "values": {"sites": {"K": {"Vzz_1e21_V_per_m2": 0.62, "asymmetry": 0.26, "isotope": "39K", "quadrupole_coupling_size_MHz": 0.899, "highest_NQR_line_MHz": 0.455}, "C": {"Vzz_1e21_V_per_m2": -7.93, "asymmetry": 0.0}, "N": {"Vzz_1e21_V_per_m2": -9.32, "asymmetry": 0.02, "Vzz_axis": "towards a neighbouring C", "isotope": "14N", "quadrupole_coupling_size_MHz": 4.61, "highest_NQR_line_MHz": 3.48}}}, "structure": {"cell": {"a": 7.413, "b": 4.648, "c": 8.294, "beta": 108.94}, "sites": [["K", "4a", 0, 0.1926, 0], ["C", "4a", 0.2288, 0.3247, 0.7086], ["N", "4a", 0.2666, 0.146, 0.8134]], "relaxed_in": "r²SCAN", "starting_structure": "a calculated one from the Materials Project"}, "ground_state": {"method": "r²SCAN", "program": "dft", "energy_above_hull_meV_per_atom": 123, "magnetic_order": "none"}, "notes_on_the_results": {"notes": ["Among the atoms of N, Vzz lies along 2 different directions.", "By Löwdin's projections, N's p orbital along the axis of Vzz holds 1.51 electrons, and the two across it 1.19 each on average. These counts move charge from anions to cations, so they compare only between sites with like neighbours, and to about 0.03 electron. In our tests such counts followed large changes of a gradient, but not always those of about 10%."]}, "run_times": {"this_property": ["r²SCAN single point with electric field gradients (6 atoms, 288 k-points): 11 s on 4 vCPUs (AMD EPYC).", "r²SCAN single point (6 atoms, 288 k-points): 15 s on 4 vCPUs (AMD EPYC).", "Together these used 1.7 vCPU-minutes."]}}